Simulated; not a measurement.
{"formula": "C18H12BeN2O2S2", "space_group": "Aea2", "property": "band gap", "method": {"name": "HSE06, without phonons or spin–orbit coupling, but for the values that name the coupling", "program": "dft", "known_error": ""}, "notes": ["Coordinates of k are in the reciprocal axes of the conventional cell."], "structure": {"cell": {"a": 10.049, "b": 13.873, "c": 11.163}, "sites": [["N", "8b", 0.1303, 0.042, 0.0019], ["H", "8b", 0.0604, 0.1018, 0.2219], ["H", "8b", 0.1425, 0.2701, 0.2188], ["H", "8b", 0.1374, 0.4418, 0.8461], ["H", "8b", 0.1181, 0.0092, 0.6927], ["H", "8b", 0.1743, 0.4167, 0.603], ["H", "8b", 0.248, 0.3167, 0.965], ["Be", "4a", 0, 0, 0.9164], ["C", "8b", 0.0027, 0.1771, 0.8421], ["C", "8b", 0.0102, 0.1565, 0.2746], ["C", "8b", 0.0571, 0.2501, 0.2726], ["C", "8b", 0.1001, 0.3685, 0.8445], ["C", "8b", 0.1148, 0.2028, 0.9135], ["C", "8b", 0.1614, 0.2981, 0.9121], ["C", "8b", 0.1775, 0.131, 0.9872], ["C", "8b", 0.1889, 0.0362, 0.6281], ["C", "8b", 0.2047, 0.4893, 0.581], ["O", "8b", 0.0454, 0.4106, 0.3388], ["S", "8b", 0.1801, 0.1507, 0.5706]], "relaxed_in": "r²SCAN+rVV10", "starting_structure": "a measured one from the Crystallography Open Database"}, "values": {"band_gap_eV": 3.11, "gap_type": "indirect", "valence_top_at": "zone-boundary point k = (0, 1, 0)", "conduction_bottom_at": "Γ", "least_direct_gap_eV": 3.19, "least_direct_gap_at": "Γ", "band_gap_with_spin_orbit_eV": 3.11}, "ground_state": {"method": "r²SCAN+rVV10", "program": "dft", "energy_above_hull_meV_per_atom": 217, "band_gap_eV": 2.44, "magnetic_order": "none"}, "notes_on_the_results": {"notes": ["Spin–orbit coupling doesn't change the gap in r²SCAN on this structure, and so is taken not to change HSE06's."]}, "run_times": {"this_property": ["HSE06 single point with band energies (74 atoms, 3×3×3 k-mesh, bands at 5 k-points): 75 s on 32 vCPUs (Intel Xeon).", "r²SCAN single point, 2 runs (74 atoms): 14 s (16 k-points) and 35 s (60 k-points) on 16 vCPUs (Intel Xeon).", "r²SCAN single point with band energies, 2 runs (74 atoms, 16 k-points): 34 s (bands at 16 k-points) and 57 s (bands at 36 k-points) on 16 vCPUs (Intel Xeon).", "r²SCAN+SOC single point with band energies (74 atoms, 16 k-points, with a search for the band edges over many further k-points): 5.0 min on 16 vCPUs (Intel Xeon).", "Together these used 2.6 vCPU-hours.", "Of these, the runs added for a study of the band edges with spin–orbit coupling (methods run: r²SCAN, r²SCAN+SOC) used 2.0 vCPU-hours.", "A calculation may also rest on runs that weren't added for it."]}}